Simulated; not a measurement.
{"material": "amorphous SiO₂/largely crystalline HfO₂ with an oxide layer of 75% Lu and 25% Zr", "family": "dipole layers between amorphous silica and largely crystalline hafnia", "design": {"dopant": "Lu", "codopant": "Zr", "share": 25}, "added_cations_1e14_per_cm2": {"Lu": 5.44, "Zr": 1.81}, "method": "Learned potentials made this structure. NEP89 quenched the two films, and PET-MAD relaxed them, and then, with every mass set to 25 u, melted the middle of the stack at 5000 K, held it at 3200 K for 4.5 ps, cooled it to 1400 K in 9 ps and then to 100 K, and relaxed it. r²SCAN at 500 eV (PAW, Γ point, dipole correction) then relaxed it for up to 12 steps, towards 0.12 eV/Å. Atoms tagged 0 stayed where the potentials put them, and those tagged 2 moved as one body. The undoped stacks' and crystalline oxides' values were calculated beforehand in the DFT code, with the same PAW files. A threshold shift is the vacuum step of a blank, which is the same stack with a layer of HfO₂, less this stack's.", "check_against_measurements": "This method missed its check: for six elements, differences between mean shifts were 0.32 V off, where 0.25 was allowed and predicting no change gives 0.44. That supports a large change's direction, and not its size. The other quantities are unchecked. No measured shift was compared for Lu. No measured shift was compared for Zr.", "limits": "There is no silicon channel, gate metal or fixed charge, and the layer was put at the interface by hand. The potentials have no explicit long-range electrostatics. PET-MAD's energies favour large dipoles more than r²SCAN's do, so it probably exaggerates differences between layers. The slab's free faces can set its gap. The melt's height is fixed by an assumed volume for each oxide, which the added thickness mostly repeats.", "note": "This is one small glass. Its step scatters from glass to glass by 0.6 to 1.2 V, depending on the layer, so only the mean of many is a prediction. A state's shares are as the DFT code divides it among the atoms, and another division would give other shares.", "zero_of_the_shifts": "The blank only adds HfO₂ to HfO₂, which should shift nothing, yet its vacuum step lies 0.26 ± 0.05 V from that of the stack with no layer, for an unknown cause. So the zero of these shifts is unsure by about that much, and those from the blank were mostly more negative than the measured ones. This layer's mean shift is negative from the blank and positive from the stack with no layer, so the calculation doesn't show which way it moves a threshold.", "threshold_shift_of_all_cells_V": {"mean": -0.255, "standard_error": 0.071, "cells": 127, "mean_from_the_stack_with_no_layer": 0.009}, "r2SCAN": {"vacuum_step_hafnia_less_silica_eV": -1.305, "slab_gap_eV": 4.436, "highest_filled_state_shares": {"O": 0.95, "Si": 0.03, "Hf": 0.0, "Lu": 0.01, "Zr": 0.01}, "lowest_empty_state_shares": {"O": 0.4, "Si": 0.0, "Hf": 0.6, "Lu": 0.0, "Zr": 0.0}, "threshold_shift_V": -0.113, "largest_force_left_eV_per_angstrom": 0.102, "dopants": {"Lu": {"effective_coordination_number": 4.98, "oxygen_bond_angstrom": 2.184, "share_of_its_oxygens_on_Si": 0.52, "share_of_its_oxygens_on_Hf": 0.59}, "Zr": {"effective_coordination_number": 4.98, "oxygen_bond_angstrom": 2.045, "share_of_its_oxygens_on_Si": 0.6, "share_of_its_oxygens_on_Hf": 0.3}}, "Si_O_Si_bridges": 40, "oxygens_on_one_Si": 16, "O_O_bonds": 0}, "structure_from_the_learned_potentials": {"cell_angstrom": [10.5, 10.5, 29.0], "elements": "O O O O O O Si O O O O O Si Si O O Si O O Si O O Si Si O O O Si O Si Si O O O O O Si O O O Si O O Si Si Si O Si Si Si Si Si O O Si Si O O O O O Si O O Si O O O O O O O Hf O Hf Hf O Hf Hf Hf O Hf O O O O O O O Hf Hf O Hf Hf O O O O Hf O O O Hf O O O O Hf O O O O O Hf O O O Hf Hf Hf O Hf O O O Hf Hf O O O O O O O O O O Hf Hf O O O Hf O O O O Lu O O O Zr Lu Lu O Lu O Lu O O O O Lu Zr O", "tags": "110111010000111101000011111101010110011010100010111110011111100110000001211121212222122121212111212211212112111221112111122221221122122221211122111111111111111111111", "positions_angstrom": [[5.513, 3.042, 10.629], [6.508, 9.483, 11.908], [5.738, 10.232, 6.201], [6.787, 7.296, 13.766], [2.744, 7.378, 11.387], [5.245, 5.501, 11.36], [6.43, 6.566, 7.429], [2.058, 4.185, 14.925], [1.25, 0.537, 7.314], [0.655, 1.933, 5.193], [3.642, 8.702, 6.639], [6.142, 5.999, 8.951], [5.883, 2.291, 13.849], [6.586, 5.86, 10.501], [10.033, 1.4, 9.02], [8.805, 8.624, 12.994], [0.728, 7.141, 7.83], [2.207, 1.603, 9.452], [9.621, 7.134, 5.283], [8.644, 1.46, 8.168], [10.139, 5.967, 7.587], [3.02, 0.403, 5.521], [4.656, 3.999, 11.676], [8.716, 2.25, 12.835], [7.836, 2.14, 11.485], [5.332, 1.05, 13.042], [0.829, 6.603, 14.157], [1.014, 5.402, 15.3], [0.461, 9.756, 5.088], [7.283, 8.173, 12.457], [0.999, 1.764, 8.35], [5.275, 3.686, 13.223], [2.16, 6.698, 7.177], [1.165, 7.305, 9.37], [9.304, 0.763, 13.078], [4.944, 6.432, 6.714], [1.363, 0.512, 5.697], [7.592, 2.458, 8.937], [7.664, 10.05, 14.875], [7.773, 0.113, 7.942], [3.303, 0.338, 9.519], [8.379, 9.39, 5.771], [10.352, 9.978, 14.99], [7.14, 9.61, 6.828], [4.124, 10.233, 6.578], [3.674, 7.267, 7.35], [1.54, 1.594, 13.934], [10.28, 2.947, 6.178], [2.624, 7.858, 9.886], [8.98, 9.976, 14.0], [3.36, 9.465, 16.357], [7.132, 3.042, 10.359], [0.052, 1.87, 18.372], [0.056, 8.493, 7.234], [9.87, 8.713, 5.782], [5.05, 10.21, 12.155], [1.639, 9.51, 13.344], [3.828, 6.166, 13.843], [3.093, 3.758, 11.738], [5.463, 7.134, 16.321], [10.02, 4.824, 15.436], [9.252, 5.818, 6.231], [8.962, 2.128, 6.716], [7.371, 7.109, 11.212], [1.347, 0.108, 14.444], [9.746, 4.379, 5.587], [3.961, 7.389, 8.945], [6.796, 8.162, 7.492], [7.65, 5.815, 6.636], [4.055, 0.388, 8.072], [0.745, 3.134, 7.494], [2.474, 9.467, 9.682], [5.181, 6.761, 22.382], [8.712, 9.644, 19.961], [8.849, 0.733, 18.286], [8.77, 5.825, 18.693], [5.18, 2.877, 23.855], [6.968, 8.53, 19.812], [3.43, 4.173, 23.485], [5.284, 0.558, 18.342], [1.681, 2.878, 23.857], [6.932, 9.424, 23.483], [10.431, 0.394, 22.097], [6.93, 2.923, 21.901], [8.555, 1.838, 20.045], [5.183, 8.129, 23.853], [5.18, 0.069, 23.907], [10.409, 7.188, 18.347], [3.429, 2.922, 21.9], [7.229, 3.222, 16.297], [3.431, 9.424, 23.483], [5.282, 7.1, 20.193], [6.928, 4.173, 23.485], [10.448, 3.224, 19.827], [8.677, 7.088, 20.286], [1.677, 9.539, 20.051], [3.431, 0.395, 22.093], [7.608, 4.591, 10.574], [8.679, 6.759, 22.383], [10.434, 8.174, 21.896], [6.533, 2.125, 18.082], [4.256, 9.136, 13.015], [10.431, 9.421, 23.484], [5.173, 1.807, 20.212], [3.432, 5.646, 22.096], [5.478, 2.324, 15.431], [5.109, 9.576, 19.69], [1.68, 6.759, 22.381], [1.697, 4.32, 20.179], [7.324, 4.886, 15.048], [1.691, 7.024, 20.238], [8.681, 8.128, 23.854], [8.68, 0.07, 23.912], [6.857, 3.252, 19.775], [2.812, 8.265, 15.481], [2.78, 4.073, 17.986], [10.432, 2.921, 21.903], [10.418, 8.564, 19.844], [1.653, 5.697, 18.613], [3.378, 3.107, 19.74], [4.887, 10.011, 16.498], [5.182, 1.51, 22.382], [3.432, 8.172, 21.898], [1.68, 5.319, 23.908], [5.18, 5.319, 23.91], [5.355, 5.946, 18.113], [1.681, 1.509, 22.385], [8.682, 2.879, 23.858], [8.897, 7.572, 15.905], [8.574, 1.88, 16.641], [8.677, 5.319, 23.911], [6.929, 5.645, 22.095], [2.946, 9.262, 17.933], [6.934, 8.174, 21.897], [1.68, 8.128, 23.852], [6.933, 0.397, 22.095], [1.682, 0.069, 23.91], [3.41, 8.253, 19.772], [10.43, 4.173, 23.487], [3.509, 6.698, 18.425], [5.127, 4.356, 19.516], [8.598, 4.385, 20.119], [8.683, 1.511, 22.386], [10.428, 5.646, 22.097], [4.363, 0.296, 10.772], [3.568, 1.67, 18.048], [1.793, 1.8, 20.244], [3.487, 3.163, 16.264], [7.516, 2.446, 13.998], [1.482, 6.212, 16.614], [4.976, 4.649, 16.476], [5.474, 5.889, 14.776], [1.67, 0.505, 18.503], [6.962, 8.663, 16.259], [10.364, 9.78, 17.947], [1.456, 3.366, 12.998], [10.378, 4.643, 18.356], [8.897, 6.18, 14.344], [2.243, 0.165, 15.904], [9.836, 3.384, 12.792], [7.276, 4.582, 17.929], [7.105, 9.955, 18.033], [0.371, 8.162, 16.402], [2.751, 7.804, 13.328], [7.1, 7.199, 18.268]]}, "structure_after_r2SCAN": {"cell_angstrom": [10.5, 10.5, 29.0], "elements": "O O O O O O Si O O O O O Si Si O O Si O O Si O O Si Si O O O Si O Si Si O O O O O Si O O O Si O O Si Si Si O Si Si Si Si Si O O Si Si O O O O O Si O O Si O O O O O O O Hf O Hf Hf O Hf Hf Hf O Hf O O O O O O O Hf Hf O Hf Hf O O O O Hf O O O Hf O O O O Hf O O O O O Hf O O O Hf Hf Hf O Hf O O O Hf Hf O O O O O O O O O O Hf Hf O O O Hf O O O O Lu O O O Zr Lu Lu O Lu O Lu O O O O Lu Zr O", "tags": "110111010000111101000011111101010110011010100010111110011111100110000001211121212222122121212111212211212112111221112111122221221122122221211122111111111111111111111", "positions_angstrom": [[5.584, 3.239, 10.512], [6.71, 9.668, 11.657], [5.738, 10.232, 6.201], [7.044, 7.525, 13.517], [2.78, 7.33, 11.341], [5.529, 5.641, 11.487], [6.43, 6.566, 7.429], [2.19, 4.358, 14.73], [1.25, 0.537, 7.314], [0.655, 1.933, 5.193], [3.642, 8.702, 6.639], [6.142, 5.999, 8.951], [6.034, 2.345, 13.743], [6.756, 5.962, 10.447], [10.03, 1.403, 9.022], [9.054, 8.821, 12.693], [0.728, 7.141, 7.83], [2.208, 1.615, 9.449], [9.621, 7.134, 5.283], [8.644, 1.46, 8.168], [10.139, 5.967, 7.587], [3.02, 0.403, 5.521], [4.784, 4.161, 11.615], [8.833, 2.426, 12.613], [7.879, 2.234, 11.328], [5.473, 1.066, 12.998], [1.005, 6.748, 13.903], [1.182, 5.592, 15.104], [0.461, 9.756, 5.088], [7.519, 8.376, 12.193], [0.999, 1.764, 8.35], [5.309, 3.698, 13.147], [2.16, 6.698, 7.177], [1.161, 7.334, 9.365], [9.51, 0.968, 12.781], [4.944, 6.432, 6.714], [1.363, 0.512, 5.697], [7.586, 2.525, 8.818], [7.939, 10.251, 14.584], [7.773, 0.113, 7.942], [3.317, 0.364, 9.52], [8.379, 9.39, 5.771], [10.637, 10.165, 14.64], [7.14, 9.61, 6.828], [4.124, 10.233, 6.578], [3.674, 7.267, 7.35], [1.646, 1.83, 13.545], [10.28, 2.947, 6.178], [2.632, 7.871, 9.868], [9.241, 10.172, 13.693], [3.571, 9.779, 16.081], [7.192, 3.168, 10.226], [0.277, 2.24, 18.098], [0.056, 8.493, 7.234], [9.87, 8.713, 5.782], [5.222, 10.277, 12.025], [1.998, 9.752, 13.032], [3.94, 6.288, 13.806], [3.213, 4.051, 11.562], [5.709, 7.384, 16.003], [10.186, 5.029, 15.238], [9.252, 5.818, 6.231], [8.962, 2.128, 6.716], [7.574, 7.265, 10.984], [1.614, 0.355, 14.097], [9.746, 4.379, 5.587], [3.961, 7.389, 8.945], [6.796, 8.162, 7.492], [7.65, 5.815, 6.636], [4.055, 0.388, 8.072], [0.745, 3.134, 7.494], [2.513, 9.483, 9.712], [5.441, 7.191, 22.094], [8.95, 10.043, 19.671], [9.081, 1.11, 18.009], [9.028, 6.189, 18.41], [5.44, 3.307, 23.567], [7.214, 8.899, 19.519], [3.69, 4.603, 23.197], [5.553, 0.909, 18.01], [1.941, 3.307, 23.57], [7.192, 9.854, 23.195], [10.691, 0.824, 21.809], [7.19, 3.353, 21.613], [8.834, 2.239, 19.789], [5.443, 8.559, 23.565], [5.44, 0.499, 23.619], [10.684, 7.545, 18.103], [3.688, 3.352, 21.612], [7.485, 3.518, 16.025], [3.69, 9.853, 23.195], [5.524, 7.51, 19.925], [7.188, 4.603, 23.197], [10.708, 3.602, 19.547], [8.92, 7.493, 19.988], [1.915, 9.946, 19.78], [3.69, 0.825, 21.806], [7.766, 4.686, 10.438], [8.938, 7.189, 22.095], [10.694, 8.603, 21.609], [6.887, 2.418, 17.857], [4.551, 9.083, 12.835], [10.691, 9.851, 23.196], [5.426, 2.193, 19.92], [3.692, 6.076, 21.808], [5.721, 2.451, 15.341], [5.358, 9.97, 19.378], [1.94, 7.189, 22.093], [1.976, 4.711, 19.908], [7.546, 5.098, 14.695], [1.962, 7.429, 19.959], [8.941, 8.558, 23.566], [8.94, 0.5, 23.624], [7.141, 3.629, 19.498], [2.915, 8.546, 15.313], [3.096, 4.46, 17.72], [10.691, 3.351, 21.615], [10.662, 8.966, 19.56], [1.93, 6.063, 18.367], [3.659, 3.476, 19.46], [5.124, 10.244, 16.203], [5.442, 1.94, 22.095], [3.692, 8.602, 21.61], [1.94, 5.749, 23.62], [5.44, 5.749, 23.622], [5.589, 6.267, 17.812], [1.94, 1.939, 22.097], [8.942, 3.308, 23.57], [9.133, 7.81, 15.676], [8.839, 2.175, 16.32], [8.937, 5.749, 23.623], [7.189, 6.075, 21.808], [3.168, 9.648, 17.66], [7.194, 8.604, 21.61], [1.94, 8.557, 23.564], [7.193, 0.827, 21.807], [1.941, 0.498, 23.623], [3.664, 8.647, 19.484], [10.689, 4.603, 23.199], [3.774, 7.088, 18.134], [5.407, 4.729, 19.243], [8.855, 4.791, 19.856], [8.942, 1.94, 22.098], [10.688, 6.075, 21.809], [4.424, 0.388, 10.724], [3.827, 2.019, 17.751], [2.049, 2.201, 19.948], [3.744, 3.482, 15.998], [7.66, 2.592, 13.8], [1.673, 6.469, 16.354], [5.312, 4.89, 16.21], [5.725, 6.126, 14.475], [1.908, 0.892, 18.216], [7.188, 8.927, 15.996], [10.604, 10.142, 17.647], [1.522, 3.668, 12.765], [10.647, 5.014, 18.108], [9.129, 6.429, 14.087], [2.538, 0.509, 15.533], [9.889, 3.613, 12.538], [7.573, 4.906, 17.642], [7.355, 10.273, 17.728], [0.596, 8.462, 16.164], [2.912, 7.926, 13.214], [7.313, 7.528, 17.991]]}, "run_times": ["melt and quench of 2 cells with the learned potential PET-MAD, 64 runs (165 atoms): 2,137 to 4,841 s each on 4 vCPUs (AMD EPYC, Intel Xeon).", "r²SCAN relaxation, 127 runs (165 atoms): 140 to 736 s each on 16 vCPUs (AMD EPYC, Intel Xeon).", "HSE06 single point, 4 runs (165 atoms): 404 to 910 s each on 16 vCPUs (AMD EPYC, Intel Xeon)."]}